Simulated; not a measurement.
{"formula": "AgHfSi2O7", "space_group": "C2", "property": "altermagnetism and spin splitting", "method": {"name": "r²SCAN", "program": "dft", "known_error": "Its classing of a given order agreed with a second analysis for all 137 antiferromagnets in our tests, so it is as sure as the calculated order and structure."}, "notes": ["These values belong to the calculated collinear order, which may well not be the real one, and another order would have others.", "The values leave out spin–orbit coupling.", "The remaining notes are on the crystal's structure and ground state.", "r²SCAN can choose the wrong magnetic order, or give one to a crystal that really has none."], "caution": "The crystal's structure or ground state is in some doubt; see the notes after the results.", "structure": {"cell": {"a": 6.818, "b": 8.541, "c": 4.752, "beta": 103.63}, "sites": [["Ag", "2a", 0, 0, 0], ["Hf", "2a", 0, 0.617, 0], ["Si", "4c", 0.204, 0.2898, 0.414], ["O", "2b", 0, 0.229, 0.5], ["O", "4c", 0.1215, 0.8006, 0.2857], ["O", "4c", 0.1699, 0.4562, 0.2519], ["O", "4c", 0.2444, 0.6532, 0.8011]], "relaxed_in": "r²SCAN", "starting_structure": "a calculated one from the Open Quantum Materials Database"}, "values": {"is_altermagnet": false, "largest_spin_moment_within_a_sphere_μB": 0.48}, "ground_state": {"method": "r²SCAN", "program": "dft", "energy_above_hull_meV_per_atom": 63, "magnetic_order": "antiferromagnetic"}, "notes_on_the_results": {"notes": ["In the calculated order, spins are parallel out to 4.75 Å, and opposed in all of the Ag–Ag pairs at 5.46 Å and in all at 6.69 Å. The real crystal's pattern can be another.", "It isn't an altermagnet, since a translation takes one spin's atoms to the other's, which makes the two spins' bands the same at every k-point. None of the orders that were searched is one.", "The remaining notes are on the crystal's structure and ground state.", "Without a U, the gap in r²SCAN of a compound with moments on an open d shell can be several times too narrow."]}}